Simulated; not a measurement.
{"formula": "CaScAuSn", "space_group": "F-43m", "property": "band gap", "method": {"name": "HSE06, without phonons or spin–orbit coupling", "program": "dft", "known_error": "In our tests HSE06 closed several narrow gaps, of up to 0.3 eV, and an optical one of 0.75 eV. A zero can also be false where the real crystal has a lower symmetry."}, "values": {"band_gap_eV": 0.0, "band_gap_with_spin_orbit_eV": null}, "structure": {"cell": {"a": 7.186}, "sites": [["Ca", "4a", 0, 0, 0], ["Sc", "4b", 0.5, 0.5, 0.5], ["Au", "4c", 0.25, 0.25, 0.25], ["Sn", "4d", 0.75, 0.75, 0.75]], "relaxed_in": "r²SCAN", "starting_structure": "a calculated one from the Alexandria database"}, "ground_state": {"method": "r²SCAN", "program": "dft", "energy_above_hull_meV_per_atom": 120, "band_gap_eV": 0.0, "band_gap_with_spin_orbit_eV": 0.0, "magnetic_order": "none"}, "notes_on_the_results": {"notes": ["HSE06 with spin–orbit coupling wasn't run, since so plain a metal would have no gap with it either."]}, "run_times": {"this_property": ["HSE06 single point with band energies (4 atoms, 6×6×6 k-mesh, bands at 6 k-points): 15 s on 16 vCPUs (AMD EPYC)."]}}